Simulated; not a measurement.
{"formula": "SeOF2", "space_group": "Pca2_1", "property": "band gap under pressure", "method": {"name": "r²SCAN+rVV10, from cells of slightly less and more volume with the shape and atoms relaxed, at 0 K", "program": "dft", "known_error": "In our tests of r²SCAN on nine mostly stiff crystals without moments, the gap's dE/d ln V was on average 1.0 eV from the measured one and its dE/dP 7 meV per GPa, though a soft crystal's error per GPa can be many times that."}, "notes": ["Its molecules, chains or layers are only weakly bound to one another, so the modulus, and any slope per GPa, is rough.", "The remaining notes are on the crystal's structure and ground state.", "In a crystal of molecules, the gap in r²SCAN+rVV10 was typically 35 to 45% narrower than by G₀W₀ in our tests."], "structure": {"cell": {"a": 5.488, "b": 7.387, "c": 6.062}, "sites": [["Se", "4a", 0.0385, 0.1881, 0], ["O", "4a", 0.2529, 0.088, 0.1362], ["F", "4a", 0.1251, 0.7174, 0.7205], ["F", "4a", 0.1737, 0.3956, 0.9456]], "relaxed_in": "r²SCAN+rVV10", "starting_structure": "a measured one from the Crystallography Open Database"}, "values": {"gap_slope_with_pressure_meV_per_GPa": -167, "gap_slope_with_log_volume_eV": 2.61, "least_direct_gap_slope_with_log_volume_eV": 2.61, "hydrostatic_bulk_modulus_GPa": 15.6}, "ground_state": {"method": "r²SCAN+rVV10", "program": "dft", "energy_above_hull_meV_per_atom": 0, "band_gap_eV": 4.47, "magnetic_order": "none"}, "notes_on_the_results": {"notes": ["With 2% less and more volume (steps of 0.02 in ln V), and the shape and atoms relaxed, the pressure changes by +0.34 and −0.29 GPa, which is a bulk modulus of 15.6 GPa. Each 1% of volume changes a by 0.36%, b by 0.37% and c by 0.27%.", "The r²SCAN+rVV10 gap changes by −53 meV when squeezed and by +51 meV when stretched, so dE/d ln V is 2.61 eV and dE/dP is −167.0 meV per GPa.", "The gap stays direct, so the least direct gap has nearly the same slope.", "The remaining notes are on the crystal's structure and ground state.", "Its volume ends 7% smaller than in the measured structure from which it began. The calculation leaves out thermal and zero-point expansion."]}, "run_times": {"this_property": ["r²SCAN+rVV10 relaxation in a fixed cell, 6 runs (16 atoms, 160 k-points): from 13 s (1 step) to 36 s (7 steps) on 16 vCPUs, summing to 2.1 min.", "r²SCAN+rVV10 single point with band energies, 3 runs (16 atoms, bands at 47 k-points): from 6 s to 9 s (both of those: 36 k-points) on 16 vCPUs (AMD EPYC), summing to 24 s.", "Together these used 39 vCPU-minutes."]}}